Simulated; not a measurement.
{"formula": "Pb15TiO17", "space_group": "Pmm2", "property": "refractive index and optical absorption", "method": {"name": "r²SCAN+rVV10 by independent particles, moved to HSE06's gap, without excitons, local fields, phonons or spin–orbit coupling", "program": "dft", "known_error": "In our tests on 54 crystals with direct gaps over 1.2 eV, it missed the refractive index measured below the gap by 3% on average, while Abbe numbers were about a quarter too high, and absorption near the edge was often only half the measured."}, "notes": ["Local fields would lower the index and the absorption most for light polarised perpendicular to its layers. In our tests on four layered semiconductors, that index less the one within the layers was 0.2 to 0.6 too high, so a large birefringence may be half the real one, and a small one many times too small or of the wrong sign. If p, d or f levels of Pb form a band edge, spin–orbit coupling mixes them, which can brighten a weak or forbidden transition, though not one that parity forbids, and can shrink the spread between polarisations.", "But for a few atoms, the crystal's cell is nearly 8 copies of a smaller one. The smaller cell's bands and phonon branches are folded into this one's zone, so a gap may be direct, or a state or mode lie at Γ, only by that folding.", "The onsets share the error of HSE06's gap. In our tests on 150 semiconductors to which it gave 1 to 4 eV, HSE06 missed the measured gap by 0.3 eV on average, and was up to about 1 eV too narrow in ionic ones.", "Coordinates of k are in the reciprocal axes of the conventional cell.", "The remaining notes are on the crystal's structure and ground state.", "The gap in r²SCAN+rVV10 is typically 20 to 30% too narrow, by our tests."], "caution": "Some of these results are doubtful; see the notes after them.", "values": {"refractive_index_at_long_wavelengths": 2.44, "electronic_permittivity": 5.93, "refractive_index_at_589_nm": 2.58, "refractive_index_at_589_nm_by_polarisation": {"along a": 2.61, "along b": 2.63, "along c": 2.51}, "birefringence_at_long_wavelengths": 0.096, "birefringence_at_589_nm": 0.121, "abbe_number": null, "onset_of_direct_absorption_at_1_per_μm_eV": 3.32, "onset_above_band_gap_eV": 1.39, "onset_of_direct_absorption_at_10_per_μm_eV": 3.68, "direct_absorption_at_589_nm_per_μm": 0, "efficiency_of_an_ideal_solar_cell_0.5_μm_thick_by_direct_absorption_percent": 1.5}, "structure": {"cell": {"a": 3.824, "b": 32.884, "c": 4.895}, "sites": [["Pb", "1a", 0, 0, 0], ["Pb", "2g", 0, 0.1264, 0], ["Pb", "2g", 0, 0.2527, 1], ["Pb", "2g", 0, 0.3792, 0.9961], ["Pb", "2h", 0.5, 0.0632, 0.5201], ["Pb", "2h", 0.5, 0.1896, 0.5202], ["Pb", "2h", 0.5, 0.3159, 0.52], ["Pb", "2h", 0.5, 0.4425, 0.4988], ["Ti", "1b", 0, 0.5, 0.9132], ["O", "1b", 0, 0.5, 0.2666], ["O", "1c", 0.5, 0, 0.7419], ["O", "1d", 0.5, 0.5, 0.7923], ["O", "2g", 0, 0.0632, 0.7782], ["O", "2g", 0, 0.1895, 0.7782], ["O", "2g", 0, 0.3159, 0.7779], ["O", "2g", 0, 0.444, 0.7815], ["O", "2h", 0.5, 0.1264, 0.742], ["O", "2h", 0.5, 0.2528, 0.742], ["O", "2h", 0.5, 0.379, 0.74]], "relaxed_in": "r²SCAN+rVV10", "starting_structure": "a calculated one from the Materials Project"}, "ground_state": {"method": "r²SCAN+rVV10", "program": "dft", "energy_above_hull_meV_per_atom": 5, "magnetic_order": "none"}, "notes_on_the_results": {"notes": ["Every transition is moved up by 0.53 eV, which makes the least direct gap 2.99 eV, as in HSE06. The band gap in HSE06 is 1.93 eV, and without phonons nothing is absorbed between the two.", "The transition across r²SCAN+rVV10's least direct gap, at the zone-boundary point k = (0.5, 0.5, 0), is weak: its Kane energy 2|p|²/m is 0.03 eV, as a mean over polarisations (0.10 along a, 0.00 along b and 0.00 along c). The first transition at that point whose mean Kane energy is 1 eV or more lies 0.35 eV higher.", "Direct absorption that is under 1 per μm, but can still matter in a thick piece, begins at the least direct gap of 2.99 eV.", "Some polarisation reaches 1 per μm at 3.21 eV, and at 3.37 eV all of them do, a spread of 0.16 eV. By axis, it is first reached at 3.34 eV along a, 3.21 eV along b and 3.37 eV along c.", "Up to 10 eV, the mean ε₂, smoothed, has a peak of 11 at 5.3 eV.", "The mean index rises by 0.1290 from 656 to 486 nm, for an Abbe number of 12.3, which doesn't count, since with phonons the crystal would absorb some of that light across its indirect gap.", "Sunlight (AM1.5G) offers 16.2 mA/cm² above the band gap of 1.93 eV, of which a film 500 nm thick on a mirror, with no reflection at its front, absorbs 1.1 by direct transitions. With only the radiative loss of a perfect absorber with that gap, a film's efficiency would be 1.5%.", "Spin–orbit coupling, which is left out, narrows the band gap by 0.05 eV, and may move the onsets by as much."]}, "run_times": {"this_property": ["HSE06 single point with band energies (33 atoms, 30 k-points, bands at 4 k-points): 3.7 min on 32 vCPUs (Intel Xeon).", "r²SCAN+rVV10 single point with independent-particle optics, 2 runs (33 atoms, 36 k-points): 52 s (1 k-point for the optics, 56 empty bands) and 12 min (125 empty bands) on 16 vCPUs (AMD EPYC).", "Together these used 5.4 vCPU-hours."]}}